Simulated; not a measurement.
{"formula": "SrFeF5", "space_group": "Immm", "property": "magnetocrystalline anisotropy and orbital moments", "method": {"name": "r²SCAN with spin–orbit coupling, in the projected form, by second variation", "program": "dft", "known_error": "On insulators with first-row d³ or high-spin d⁵ ions in our tests, it missed the measured anisotropy by up to 0.35 meV per magnetic atom. On eight of those in the DFT code, second variation missed by up to 0.13 meV, which was half of that crystal's measured value, and gave the wrong sign for one with a tiny anisotropy. r²SCAN has no unique form for spins that can tilt. On 60 random magnets with small cells, in the DFT code but with older PAW data and coarser k-meshes, the spin–orbit part in its multicollinear form, which we trust less, differed from the projected form's by a median of 21%, and had the other sign for 6. In the projected form, second variation came within 10% of self-consistent runs for 56 of the 58 of those that had both."}, "notes": ["The anisotropy is for 0 K, and includes the dipolar energy. We haven't tested the orbital moments against measurements.", "An element's sites are numbered as they come in the structure.", "The remaining notes are on the crystal's structure and ground state.", "In our tests on five chlorides and bromides, the gap in r²SCAN with a U was up to 1.5 eV too narrow. We have tested no fluoride, whose gap may be several eV too narrow.", "r²SCAN+U can choose the wrong magnetic order, or give one to a crystal that really has none."], "structure": {"cell": {"a": 3.977, "b": 6.771, "c": 8.512}, "sites": [["Sr", "2a", 0, 0, 0], ["Fe", "2c", 0.5, 0.5, 0], ["F", "2d", 0.5, 0, 0.5], ["F", "4h", 0, 0.2882, 0.5], ["F", "4i", 0, 0, 0.2782]], "relaxed_in": "r²SCAN+U (U = 2.5 eV on Fe)", "starting_structure": "a calculated one from the Open Quantum Materials Database"}, "values": {"anisotropy_constant_MJ_per_m3": 0.056, "anisotropy_energy_meV_per_magnetic_atom": 0.04, "easy_axis": "[−0.14 1 0]", "hard_axis": "[1 0.05 0]", "direction_is_clear_of_the_known_error": false, "orbital_moments_μB": {"spins along [−0.14 1 0]": {"Fe": 0.012}, "spins along c": {"Fe": 0.01}}}, "ground_state": {"method": "r²SCAN+U", "program": "dft", "energy_above_hull_meV_per_atom": 45, "magnetic_order": "antiferromagnetic"}, "notes_on_the_results": {"notes": ["In the calculated order, spins are opposed in all of the Fe–Fe pairs at 3.98 Å. The real crystal's pattern can be another.", "Spin–orbit coupling is added to the collinear state by second variation. In r²SCAN the spin moments within atomic spheres are Fe ±3.98, F3 ±0.12, F2 ±0.09 μB. This calculation leaves out the U, so its moments and gap differ from the ground state's. Without spin–orbit coupling, and on a rough k-mesh, the gap is about 2.5 eV.", "The easiest direction comes out as [−0.14 1 0]. Spins along c cost 0.040 meV per magnetic atom more, and along [1 0.05 0], the hardest, 0.119. The barrier between the first two is K = 0.056 MJ/m³. K is less than semilocal functionals usually miss by in an insulator, so which direction is easier isn't settled.", "In meV per magnetic atom, the energy along c less that along [−0.14 1 0] is made of +0.053 from spin–orbit coupling in second variation and −0.012 from the dipolar fields between the atoms (without a sample's shape). Half the change in each element's spin–orbit energy is Sr +0.001, Fe +0.017, F +0.032. That splits what two elements cause together equally between them, and would add up to the first part if second order were exact.", "Orbital moments are means over a site's atoms, projected on orthogonalised (Löwdin) atomic orbitals, in second variation, and positive where parallel to the atom's spin.", "The dipolar part is summed over the spin density of the run without spin–orbit coupling. It leaves out each atom's field on itself, taking an atom to be all the points that lie nearest to it. With touching spheres as the atoms, it would be −0.005 meV per magnetic atom, in place of −0.012.", "In its projected form, r²SCAN sees the spin density only along the direction that is being tested, so a tilt of the spins away from that direction has no exchange field.", "The finest k-mesh has 384 points, with a smearing of 0.05 eV. The directions are compared by their free energies at that smearing. The PAW data and the cutoff, of 627 eV, are the defaults of the DFT code.", "The remaining notes are on the crystal's structure and ground state.", "The crystal's relaxation began in space group P-1 with 7 atoms in the primitive cell, and ended within 0.03 Å of the higher symmetry of space group Immm.", "The crystal lies 45 meV per atom above another structure of this formula, a measured one (COD 1525539) in space group P2_1/c."]}, "run_times": {"this_property": ["r²SCAN single point (14 atoms, 48 k-points, spin-polarised): 17 s on 4 vCPUs (Intel Xeon).", "NumPy and SciPy, dipolar sum over the spin density: 6 s on 4 vCPUs (Intel Xeon).", "r²SCAN single point with force-theorem magnetic anisotropy, continued from the converged state (14 atoms, 48 k-points, 384-point k-mesh for the non-self-consistent bands, spin-polarised): 4.1 min on 4 vCPUs (Intel Xeon).", "Together these used 18 vCPU-minutes."]}}